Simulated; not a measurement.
{"formula": "CoCl2·H2O", "space_group": "Pna2_1", "property": "phonon spectrum", "method": {"name": "harmonic phonons by finite displacements in r²SCAN+U+rVV10", "program": "Our DFT code for the forces and phonopy 4.13 for the interpolation, with our own scripts for the force constants and sums", "known_error": "In our tests of r²SCAN, 11 of 136 crystals with a measured structure had an imaginary mode, and in 7 crystals whose lowest mode was at 20i to 73i cm⁻¹, VASP's lay within 9 cm⁻¹ of it."}, "notes": ["The force constants are from frozen waves at 8 distinct wavevectors, on a superlattice that is at least 7 Å across.", "The LO–TO splitting is from Born charges and ε∞ found by perturbation theory in our DFT code with PBEsol+U, on the crystal as relaxed in PBEsol+U, with a U of 3.32 eV on Co, so the longitudinal modes and the highest frequency are less sure than the rest.", "The optical frequencies at Γ are without the shift of the longitudinal modes.", "The zone's boundary is listed only where a wave doubles the cell.", "The dispersion's lines are in the reciprocal axes of the conventional cell, and run from Γ up to the wave that doubles the primitive cell. A point with * is interpolated, which is least sure for the lowest branches, and can make a real mode imaginary. At ζ = 0 the longitudinal modes have their shift for that direction. On a superlattice under 10 Å across, a low mode with * can be off by half or more, as one was in our test of HfVGe. A mode with * that lies below the lowest calculated one may be the interpolation's own error.", "A negative frequency is an imaginary one.", "Wavevectors q are in the reciprocal axes of the conventional cell.", "The remaining notes are on the crystal's structure and ground state.", "In our tests on five chlorides and bromides, the gap in r²SCAN with a U was up to 1.5 eV too narrow.", "r²SCAN+U+rVV10 can choose the wrong magnetic order, or give one to a crystal that really has none.", "With a U, an order of the d orbitals can distort a crystal far more than it really does."], "caution": "Some of these results are doubtful; see the notes after them.", "structure": {"cell": {"a": 8.766, "b": 11.14, "c": 3.503}, "sites": [["Co", "4a", 0.179, 0.0206, 0], ["O", "4a", 0.1646, 0.6513, 0.4928], ["H", "4a", 0.0549, 0.6402, 0.5158], ["H", "4a", 0.1899, 0.7362, 0.5119], ["Cl", "4a", 0.0316, 0.1281, 0.4977], ["Cl", "4a", 0.1892, 0.4101, 0.0025]], "relaxed_in": "r²SCAN+U+rVV10 (U = 2.3 eV on Co)", "starting_structure": "a measured one from the Crystallography Open Database"}, "values": {"has_imaginary_modes": true, "most_imaginary_frequency_cm-1": -23, "most_imaginary_at": "q = (1/2, 0, 0)", "highest_frequency_cm-1": 3650, "optical_frequencies_at_gamma_cm-1": [29, 40, 46, 51, 63, 77, 81, 86, 89, 97, 104, 113, 132, 133, 137, 140, 140, 141, 144, 144, 152, 168, 174, 180, 190, 192, 193, 198, 201, 221, 221, 227, 232, 232, 238, 243, 243, 248, 250, 253, 255, 258, 258, 262, 273, 420, 421, 425, 426, 431, 437, 440, 440, 648, 666, 666, 671, 1589, 1594, 1597, 1604, 3526, 3532, 3538, 3555, 3593, 3595, 3627, 3639], "highest_longitudinal_frequency_at_gamma_cm-1": 3650, "frequencies_at_zone_boundary_cm-1": {"q = (1/2, 0, 0)": [-23, -23, 39, 39, 64, 64, 74, 74, 79, 79, 81, 81, 93, 93, 115, 115, 136, 136, 142, 142, 148, 148, 152, 152, 179, 179, 183, 183, 191, 191, 199, 199, 212, 212, 228, 228, 235, 235, 244, 244, 253, 253, 258, 258, 263, 263, 279, 279, 422, 422, 425, 425, 435, 435, 442, 442, 656, 656, 676, 676, 1594, 1594, 1599, 1599, 3530, 3530, 3548, 3548, 3614, 3614, 3633, 3633], "q = (1/2, 1/2, 0)": [-23, -23, 54, 54, 62, 62, 73, 73, 77, 77, 86, 86, 90, 90, 118, 118, 125, 125, 140, 140, 148, 148, 150, 150, 179, 179, 190, 190, 195, 195, 196, 196, 217, 217, 218, 218, 239, 239, 241, 241, 250, 250, 260, 260, 269, 269, 273, 273, 423, 423, 424, 424, 437, 437, 440, 440, 658, 658, 674, 674, 1595, 1595, 1598, 1598, 3536, 3536, 3545, 3545, 3614, 3614, 3630, 3630], "q = (0, 1/2, 0)": [20, 20, 28, 28, 49, 49, 58, 58, 83, 83, 87, 87, 93, 93, 120, 120, 137, 137, 139, 139, 140, 140, 146, 146, 174, 174, 187, 187, 194, 194, 200, 200, 225, 225, 230, 230, 237, 237, 241, 241, 248, 248, 255, 255, 261, 261, 278, 278, 422, 422, 426, 426, 435, 435, 441, 441, 661, 661, 669, 669, 1591, 1591, 1602, 1602, 3536, 3536, 3549, 3549, 3594, 3594, 3643, 3643], "q = (0, 1/2, 1/2)": [85, 85, 88, 88, 106, 106, 115, 115, 122, 122, 126, 126, 129, 129, 147, 147, 152, 152, 159, 159, 173, 173, 175, 175, 185, 185, 194, 194, 207, 207, 212, 212, 229, 229, 232, 232, 241, 241, 243, 243, 249, 249, 253, 253, 394, 394, 406, 406, 419, 419, 431, 431, 500, 500, 504, 504, 648, 648, 659, 659, 1585, 1585, 1590, 1590, 3519, 3519, 3531, 3531, 3593, 3593, 3613, 3613], "q = (1/2, 1/2, 1/2)": [88, 88, 88, 88, 103, 103, 104, 104, 115, 115, 116, 116, 144, 144, 146, 146, 152, 152, 153, 153, 173, 173, 175, 175, 192, 192, 193, 193, 214, 214, 216, 216, 230, 230, 231, 231, 241, 241, 242, 242, 248, 248, 250, 250, 397, 397, 405, 405, 422, 422, 429, 429, 499, 499, 504, 504, 652, 652, 654, 654, 1587, 1587, 1587, 1587, 3524, 3524, 3524, 3524, 3604, 3604, 3604, 3604], "q = (0, 0, 1/2)": [90, 90, 90, 90, 103, 103, 110, 110, 122, 122, 125, 125, 133, 133, 147, 147, 151, 151, 159, 159, 174, 174, 176, 176, 186, 186, 188, 188, 207, 207, 215, 215, 230, 230, 233, 233, 241, 241, 243, 243, 249, 249, 252, 252, 395, 395, 404, 404, 422, 422, 429, 429, 502, 502, 503, 503, 648, 648, 658, 658, 1585, 1585, 1590, 1590, 3519, 3519, 3531, 3531, 3593, 3593, 3613, 3613], "q = (1/2, 0, 1/2)": [91, 91, 91, 91, 103, 103, 103, 103, 112, 112, 112, 112, 146, 146, 146, 146, 153, 153, 153, 153, 174, 174, 174, 174, 192, 192, 192, 192, 215, 215, 215, 215, 230, 230, 230, 230, 242, 242, 242, 242, 249, 249, 249, 249, 400, 400, 400, 400, 426, 426, 426, 426, 502, 502, 502, 502, 653, 653, 653, 653, 1587, 1587, 1587, 1587, 3524, 3524, 3524, 3524, 3604, 3604, 3604, 3604]}, "dispersion_cm-1": {"(ζ, 0, 0)": {"ζ = 0": [0, 0, 0, 29, 42, 46, 51, 63, 77, 82, 86, 89, 98, 104, 113, 132, 133, 137, 140, 141, 141, 144, 144, 155, 169, 174, 180, 190, 192, 193, 198, 201, 221, 227, 232, 232, 237, 243, 243, 248, 250, 252, 255, 258, 258, 259, 262, 285, 420, 425, 425, 426, 431, 437, 440, 443, 648, 666, 671, 672, 1590, 1594, 1597, 1604, 3526, 3532, 3538, 3557, 3593, 3627, 3639, 3646], "ζ = 1/4*": [-21, 13, 19, 43, 52, 54, 60, 66, 75, 78, 85, 90, 95, 96, 122, 126, 131, 136, 140, 141, 144, 146, 147, 154, 174, 176, 179, 188, 194, 194, 197, 199, 218, 220, 228, 231, 234, 243, 243, 244, 251, 253, 255, 257, 259, 263, 271, 284, 421, 423, 425, 426, 432, 437, 441, 442, 650, 662, 673, 675, 1592, 1596, 1596, 1602, 3527, 3532, 3541, 3555, 3599, 3625, 3634, 3641], "ζ = 5/12*": [-24, -19, 32, 44, 61, 66, 69, 72, 76, 80, 82, 85, 91, 94, 115, 119, 134, 137, 141, 142, 147, 148, 151, 152, 178, 180, 181, 185, 191, 192, 199, 199, 213, 213, 227, 230, 233, 238, 243, 244, 252, 253, 258, 258, 262, 263, 277, 281, 422, 423, 425, 426, 434, 436, 441, 442, 654, 658, 675, 676, 1593, 1595, 1598, 1600, 3529, 3530, 3546, 3551, 3608, 3618, 3632, 3635], "ζ = 1/2": [-23, -23, 39, 39, 64, 64, 74, 74, 79, 79, 81, 81, 93, 93, 115, 115, 136, 136, 142, 142, 148, 148, 152, 152, 179, 179, 183, 183, 191, 191, 199, 199, 212, 212, 228, 228, 235, 235, 244, 244, 253, 253, 258, 258, 263, 263, 279, 279, 422, 422, 425, 425, 435, 435, 442, 442, 656, 656, 676, 676, 1594, 1594, 1599, 1599, 3530, 3530, 3548, 3548, 3614, 3614, 3633, 3633]}, "(0, ζ, 0)": {"ζ = 0": [0, 0, 0, 29, 40, 46, 51, 63, 77, 81, 86, 90, 97, 104, 113, 132, 133, 137, 140, 140, 141, 144, 144, 152, 168, 174, 180, 190, 192, 196, 201, 201, 221, 221, 227, 232, 236, 238, 243, 244, 248, 250, 253, 257, 258, 262, 273, 279, 421, 424, 425, 426, 431, 440, 440, 440, 653, 666, 667, 671, 1589, 1594, 1599, 1604, 3532, 3538, 3545, 3555, 3593, 3595, 3639, 3650], "ζ = 1/4*": [11, 15, 26, 31, 39, 42, 57, 64, 75, 82, 87, 90, 95, 100, 115, 129, 133, 134, 139, 140, 140, 144, 145, 149, 174, 174, 178, 192, 193, 196, 199, 201, 222, 224, 227, 234, 234, 239, 241, 244, 248, 249, 254, 256, 259, 262, 275, 279, 421, 423, 425, 426, 432, 438, 441, 441, 655, 665, 667, 670, 1589, 1593, 1600, 1604, 3533, 3537, 3546, 3553, 3593, 3595, 3640, 3648], "ζ = 1/2": [20, 20, 28, 28, 49, 49, 58, 58, 83, 83, 87, 87, 93, 93, 120, 120, 137, 137, 139, 139, 140, 140, 146, 146, 174, 174, 187, 187, 194, 194, 200, 200, 225, 225, 230, 230, 237, 237, 241, 241, 248, 248, 255, 255, 261, 261, 278, 278, 422, 422, 426, 426, 435, 435, 441, 441, 661, 661, 669, 669, 1591, 1591, 1602, 1602, 3536, 3536, 3549, 3549, 3594, 3594, 3643, 3643]}, "(0, 0, ζ)": {"ζ = 0": [0, 0, 0, 29, 40, 46, 51, 63, 81, 86, 89, 97, 104, 105, 113, 132, 133, 137, 140, 141, 144, 144, 144, 152, 168, 180, 180, 190, 193, 195, 198, 201, 221, 221, 228, 232, 232, 238, 243, 246, 248, 253, 255, 256, 258, 262, 273, 345, 420, 421, 425, 426, 435, 437, 440, 440, 648, 666, 667, 671, 1589, 1594, 1597, 1604, 3526, 3532, 3538, 3555, 3593, 3595, 3627, 3639], "ζ = 1/24*": [-8, 5, 18, 33, 44, 45, 51, 67, 80, 87, 91, 98, 104, 105, 113, 132, 132, 137, 142, 142, 146, 146, 146, 152, 168, 180, 181, 189, 192, 196, 202, 203, 222, 222, 228, 231, 234, 239, 245, 246, 249, 255, 255, 256, 259, 262, 273, 346, 420, 421, 425, 426, 437, 438, 441, 442, 648, 665, 666, 671, 1588, 1594, 1597, 1604, 3526, 3532, 3538, 3555, 3593, 3595, 3627, 3638], "ζ = 1/4*": [46, 49, 54, 60, 74, 84, 92, 99, 101, 103, 111, 114, 123, 132, 132, 135, 139, 140, 142, 144, 170, 171, 171, 179, 183, 185, 185, 188, 210, 221, 224, 224, 224, 227, 228, 229, 236, 236, 237, 240, 243, 243, 250, 251, 332, 337, 350, 382, 414, 416, 421, 421, 471, 473, 474, 476, 646, 661, 662, 662, 1586, 1590, 1592, 1597, 3521, 3526, 3530, 3544, 3592, 3594, 3618, 3620], "ζ = 1/2": [90, 90, 90, 90, 103, 103, 110, 110, 122, 122, 125, 125, 133, 133, 147, 147, 151, 151, 159, 159, 174, 174, 176, 176, 186, 186, 188, 188, 207, 207, 215, 215, 230, 230, 233, 233, 241, 241, 243, 243, 249, 249, 252, 252, 395, 395, 404, 404, 422, 422, 429, 429, 502, 502, 503, 503, 648, 648, 658, 658, 1585, 1585, 1590, 1590, 3519, 3519, 3531, 3531, 3593, 3593, 3613, 3613]}}, "density_of_states": {"bin_width_cm-1": 200, "percent_of_modes": [39, 26, 12, 6, 0, 0, 0, 5, 0, 0, 0, 0, 0, 0, 0, 0, 0, 7, 4], "percent_imaginary": 0.2}, "mean_frequency_cm-1": null, "zero_point_energy_meV_per_atom": null, "vibrational_entropy_J_per_K_mol_atoms": null, "isochoric_heat_capacity_J_per_K_mol_atoms": null}, "ground_state": {"method": "r²SCAN+U+rVV10", "program": "our DFT code", "energy_above_hull_meV_per_atom": 0, "magnetic_order": "antiferromagnetic"}, "notes_on_the_results": {"notes": ["There are imaginary modes at 2 of the 8 wavevectors that were calculated. The lowest calculated mode is 23i cm⁻¹ at q = (1/2, 0, 0). It has 41% of its kinetic energy on Cl, 33% on Co and 25% on O, and moves the atoms mostly along c. O moves furthest. So the crystal would probably distort at 0 K, unless zero-point motion prevents it. Heat can make such a structure stable, which harmonic phonons can't show.", "The sums over the modes don't count as values, since they need every mode to be real. With every imaginary mode, which is 0.2% of all, taken as a real one of the same size, the sums over the zone give a mean frequency of 690 cm⁻¹, a zero-point energy of 128.3 meV per atom, and at 298 K an entropy of 23.2 and a heat capacity of 18.1 J/(K·mol of atoms). The lowest gap in the spectrum runs from 406 to 414 cm⁻¹.", "The forces are those of its calculated antiferromagnetic order at 0 K.", "Its d or f orbitals are ordered, and how its modes split depends on which of their states the search found.", "The remaining notes are on the crystal's structure and ground state.", "The crystal's relaxation began in space group Pnma with 24 atoms in the primitive cell, and didn't keep that symmetry."]}, "run_times": {"this_property": ["Our DFT code, r²SCAN+U+rVV10 single point, 163 runs (spin-polarised): from 31 s (24 atoms, 48 k-points) to 3.1 min (48 atoms, 24 k-points) on 16 vCPUs (AMD EPYC), summing to 3.9 h.", "Our DFT code, PBEsol+U single point, 4 runs (24 atoms, spin-polarised): from 16 s (20 k-points, light settings) to 40 s (32 k-points) on 4 vCPUs (AMD EPYC), summing to 1.9 min.", "Our DFT code, PBEsol+U search for the lowest filling of the orbitals, 2 runs (24 atoms, 8 k-points, spin-polarised, light settings): 28 to 93 s each on 4 vCPUs (AMD EPYC).", "Our DFT code, PBEsol+U relaxation, 2 runs (24 atoms, spin-polarised): 41 s (144 k-points, 2 steps) and 44 s (32 k-points, 8 steps) on 16 vCPUs (AMD EPYC).", "Our DFT code, PBEsol+U single point with band energies, 3 runs (24 atoms, 144 k-points, spin-polarised): from 27 s (bands at 10 k-points) to 51 s (bands at 89 k-points) on 16 vCPUs (AMD EPYC), summing to 1.9 min.", "Our DFT code, PBEsol+U DFPT permittivity and Born charges with their ground state (24 atoms, 48 k-points, 64-point k-mesh for the field's response in a reduced basis, spin-polarised): 3.6 min on 16 vCPUs (AMD EPYC).", "phonopy, phonon spectrum and thermal properties from given force constants (24 atoms): 12 s on 4 vCPUs (Intel Xeon).", "phonopy, phonon density of states from given force constants (24 atoms): 2 s on 4 vCPUs (Intel Xeon).", "phonopy, phonon dispersion from given force constants (24 atoms): 2 s on 4 vCPUs (Intel Xeon).", "Together these used 65 vCPU-hours."]}}